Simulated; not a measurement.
{"formula": "SrHfO3", "space_group": "I4/mcm", "property": "Seebeck coefficient against doping and temperature", "of": {"carriers": "holes"}, "method": {"name": "Boltzmann equation at a constant relaxation time, on HSE06's bands with spin–orbit coupling, as our own script fitted them to its levels and r²SCAN's", "program": "The DFT code and BoltzTraP2 26.3.1"}, "notes": ["BoltzTraP2 interpolated the bands from 158 k-points that symmetry leaves distinct, and misses further points near the edges by about 1 meV.", "Each mass is that of one parabolic band with as many holes and the same conductivity or Seebeck coefficient.", "The values without an axis are for grains of all orientations side by side.", "While one sign of carrier conducts, the coefficient depends on how the relaxation time changes with energy, and not on its length. The second set of values has scattering in proportion to the density of states, which in doped crystals missed measurements by more, nearly always falling short, and sometimes had the wrong sign.", "Doping only moves the Fermi level in the static crystal's bands, which is crude at 10²¹ per cm³. Phonon drag and polarons are left out, and whether the crystal can be so doped or so heated isn't calculated.", "The remaining notes are on the crystal's structure and ground state.", "A real form can lie above another if it is made at high pressure or temperature. DFT can also misrank two forms, as r²SCAN puts rutile above anatase, and hcp Co above bcc.", "The gap in r²SCAN is typically 20 to 30% too narrow, by our tests.", "With spin–orbit coupling a gap in r²SCAN is usually too narrow, so it needn't be nearer the real one than the gap without."], "caution": "Some of these results are doubtful; see the notes after them.", "values": {"net_doping_per_cm3": [1e+18, 1e+19, 1e+20, 1e+21], "seebeck_coefficient_microvolt_per_K": {"300 K": [741, 543, 346, 161], "600 K": [823, 625, 427, 232], "900 K": [872, 673, 475, 279]}, "seebeck_coefficient_with_scattering_by_density_of_states_microvolt_per_K": {"300 K": [656, 458, 270, 119], "600 K": [766, 568, 371, 183], "900 K": [821, 623, 425, 232]}, "seebeck_coefficient_by_axis_microvolt_per_K": {"a": {"300 K": [738, 540, 344, 161], "600 K": [824, 626, 428, 234], "900 K": [874, 676, 478, 282]}, "c": {"300 K": [746, 548, 350, 160], "600 K": [821, 623, 425, 230], "900 K": [868, 670, 472, 276]}}, "conductivity_over_relaxation_time_1e18_per_ohm_m_s": {"300 K": [0.014, 0.14, 1.4, 13], "600 K": [0.012, 0.12, 1.2, 11], "900 K": [0.0098, 0.098, 0.98, 9.5]}, "conductivity_over_relaxation_time_by_axis_1e18_per_ohm_m_s": {"a": {"300 K": [0.012, 0.12, 1.2, 11], "600 K": [0.01, 0.1, 1.0, 9.8], "900 K": [0.0087, 0.087, 0.87, 8.4]}, "c": {"300 K": [0.017, 0.17, 1.7, 16], "600 K": [0.014, 0.14, 1.4, 14], "900 K": [0.012, 0.12, 1.2, 12]}}, "fermi_level_below_the_valence_band_top_eV": {"300 K": [-0.15, -0.09, -0.03, 0.04], "600 K": [-0.37, -0.25, -0.13, 0.0], "900 K": [-0.61, -0.43, -0.25, -0.06]}, "conductivity_mass_in_electron_masses": {"300 K": [2.0, 2.0, 2.0, 2.2], "600 K": [2.4, 2.4, 2.4, 2.5], "900 K": [2.9, 2.9, 2.9, 3.0]}, "seebeck_mass_in_electron_masses": {"300 K": [6.8, 6.8, 6.8, 6.8], "600 K": [6.4, 6.4, 6.4, 6.3], "900 K": [6.2, 6.2, 6.2, 6.2]}, "highest_power_factor_over_relaxation_time_1e10_W_per_m_K2_s": {"300 K": 34, "600 K": 60, "900 K": 74}, "doping_at_that_power_factor_per_cm3": {"300 K": 1e+21, "600 K": 1e+21, "900 K": 1e+21}, "seebeck_coefficient_at_that_power_factor_microvolt_per_K": {"300 K": 161, "600 K": 232, "900 K": 279}, "gap_of_these_bands_eV": 5.64}, "structure": {"cell": {"a": 5.742, "c": 8.295}, "sites": [["Sr", "4b", 0, 0.5, 0.25], ["Hf", "4c", 0, 0, 0], ["O", "4a", 0, 0, 0.25], ["O", "8h", 0.1958, 0.6958, 0]], "relaxed_in": "r²SCAN", "starting_structure": "a calculated one from the Materials Project"}, "ground_state": {"method": "r²SCAN", "program": "dft", "energy_above_hull_meV_per_atom": 7, "magnetic_order": "none"}, "notes_on_the_results": {"notes": ["The bands are r²SCAN's, corrected by a fit to HSE06's own levels at 40 k-points. Near the edges the fit misses a point that is left out of it by about 6 meV, on average.", "The bands have a gap of 5.64 eV, against a gap of 4.58 eV in r²SCAN with spin–orbit coupling.", "Within 0.3 eV of their top, the valence bands have maxima at Γ (one valley), at the zone-boundary point k = (0.5, 0.5, 0) (2 valleys, 0.01 eV lower), at Γ (one valley, 0.04 eV lower), at Γ (one valley, 0.08 eV lower) and further off at other points. Here k is in the reciprocal axes of the conventional cell. Valleys with a barrier of under 15 meV between them count as one.", "The highest power factor is sought among the dopings of 10¹⁷ to 10²¹ per cm³ that give the coefficient the carriers' own sign, and leave the Fermi level within 0.5 eV of the gap. At 300, 600 and 900 K it is still rising at one of those limits.", "The remaining notes are on the crystal's structure and ground state.", "The crystal lies 7 meV per atom above another structure of this formula, one from the Materials Project in space group Pnma."], "on_the_method": {"known_error": "In our only tests with gaps over 1 eV in r²SCAN, on three oxides and TiCoSb, whose gaps reach 2.2 eV, it fell short of all 14 measured coefficients, typically by a third."}}, "run_times": {"this_property": ["r²SCAN+SOC single point with band energies, 3 runs (10 atoms, 75 k-points): from 7 s (bands at 17 k-points) to 15 s (bands at 97 k-points) on 16 vCPUs (AMD EPYC), summing to 30 s.", "r²SCAN+SOC single point with band energies, 3 runs (10 atoms, 75 k-points): from 15 s (bands at 6 k-points) to 18 s (bands at 16 k-points) on 4 vCPUs, summing to 49 s.", "Gaussian-process model of a hybrid's correction to the bands, 3 runs: 1 to 2 s each on 4 vCPUs (AMD EPYC), summing to 4 s.", "HSE06+SOC single point with band energies, 2 runs (10 atoms, 3×3×3 k-mesh, light settings): 60 s (bands at 15 k-points) and 72 s (bands at 19 k-points) on 16 vCPUs (AMD EPYC).", "BoltzTraP2, band interpolation and Boltzmann transport (10 atoms, 13 bands, 158 irreducible k-points): 6 s on 4 vCPUs (AMD EPYC).", "BoltzTraP2, band interpolation and search for valleys (10 atoms, 13 bands, 158 irreducible k-points): 3 s on 4 vCPUs (AMD EPYC).", "Together these used 47 vCPU-minutes."]}}